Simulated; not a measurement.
{"formula": "RaAu2F12", "space_group": "P-4m2", "property": "band gap", "method": {"name": "HSE06, without phonons or spin–orbit coupling, but for the values that name the coupling", "program": "dft", "known_error": "In our one test on a compound with trivalent Cu, Ag or Au, the mixed-valent AgO, HSE06's gap was a few tenths of an eV narrower than the measured one, though it often overstates other metals' gaps between d levels."}, "notes": ["If this gap lies between the filled and the empty d levels of Au, excitations within that shell can absorb light far below it.", "The change that spin–orbit coupling makes to the gap is from HSE06 made self-consistent with it.", "The remaining notes are on the crystal's structure and ground state.", "Rough estimates, from structures that learned potentials relaxed, put some other structures of this formula higher, and DFT didn't calculate them.", "Nearly all the compounds of Ra from which the hull is built are copies of like elements' compounds, so a missing competing phase is likelier than usual."], "structure": {"cell": {"a": 6.309, "c": 6.537}, "sites": [["Ra", "1a", 0, 0, 0], ["Au", "2g", 0, 0.5, 0.2917], ["F", "2g", 0, 0.5, -0.0033], ["F", "2g", 0, 0.5, 0.5809], ["F", "8l", 0.206, 0.2779, 0.2835]], "relaxed_in": "r²SCAN+rVV10", "starting_structure": "a guess, made by putting other elements into another crystal's structure, with its cell estimated from like compounds, by learned potentials and a fit to DFT's volumes"}, "values": {"band_gap_eV": 4.03, "gap_type": "direct", "valence_top_at": "Γ", "conduction_bottom_at": "Γ", "least_direct_gap_eV": 4.03, "band_gap_with_spin_orbit_eV": 3.95, "least_direct_gap_with_spin_orbit_eV": 3.95}, "ground_state": {"method": "r²SCAN+rVV10", "program": "dft", "energy_above_hull_meV_per_atom": 0, "band_gap_eV": 2.43, "band_gap_with_spin_orbit_eV": 2.34, "magnetic_order": "none"}, "notes_on_the_results": {"notes": ["The valence bands are as high at M, to within 0.01 eV.", "In hindsight, the test on AgO probably shows no error of HSE06's."]}, "run_times": {"this_property": ["HSE06 single point with band energies, 2 runs (15 atoms): 9 s (3×3×3 k-mesh, bands at 1 k-point) and 28 s (32 k-points, bands at 3 k-points) on 16 vCPUs.", "HSE06+SOC single point with band energies (15 atoms, 3×3×3 k-mesh, bands at 1 k-point): 5.5 min on 32 vCPUs (Intel Xeon).", "Together these used 3.1 vCPU-hours."]}}